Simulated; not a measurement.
{"step": "Co(iPr-dad)2* → Co(iPr-dad)* + iPr-dad*", "covered_by": "I*, 6 in the cell, or 3.8 a nm²", "abbreviations": {"iPr-dad": "1,4-diisopropyl-1,4-diazabutadiene, C8H16N2"}, "face": "CoSi(100)", "about": "Part of a network of reactions for the thermal atomic layer deposition of CoSi on itself. The slab was cut from the crystal at rev-vdW-DF2's lattice (a = 4.419 Å), and is 7.5 Å thick, with its lowest 50% of atoms held and Co and Si outermost. In rev-vdW-DF2 it had the lowest surface energy, by only 1 to 3%, of 29 endings of 6 low-index faces that aren't polar, each in its smallest cell, at chemical potentials midway between those of the film's equilibria with its two neighbouring solids. In rev-vdW-DF2's tests of this slab with Cl, CO and an adatom, a finer k-mesh than the energies' moved an energy of adsorption by up to 0.008 eV (0.5%), a wider cell (where the site was the same) by 0.005 eV (0.3%), and more held layers by 0.01 eV (0.7%), where the percentages are of those energies' mean size. The clean slab has no moment in rev-vdW-DF2, but r²SCAN+rVV10 has a magnetic state that is 20 meV an atom lower, which isn't used.", "method": "Plane-wave PAW DFT in our DFT code. rev-vdW-DF2 made the structures and vibrations, from starts that learned potentials proposed, and r²SCAN+rVV10, optB88-vdW and RPBE are single points on those structures. optB88-vdW is close kin to rev-vdW-DF2, so their agreement shows little. RPBE has no dispersion, so it binds large fragments too weakly, to the slab and to each other. A star marks what is adsorbed. Energies are electronic, with no zero-point energy unless they say so. PET-MAD ran with D3 dispersion. The slab is Co64Si64, with its lowest 64 atoms held, in a cell of 1.56 nm² by 30 Å, with a dipole correction. Its k-mesh is 2×2 shifted for structures and 2×2 shifted for energies, which are extrapolated from a Gaussian smearing of 0.2 eV. Each energy had a search for lower electronic states. rev-vdW-DF2's also tested for a magnet, and the other methods have spin only where it found one. In a bond or a structure the slab's atoms are marked (s) and the layer's (l), and z is from the slab's highest atom under the layer alone. Atoms count as bonded within 1.22 times the sum of their covalent radii plus 0.1 Å, and hollows of different stacking aren't told apart. Wavenumbers are with the slab held still, so by the reduced mass the stretch of a bond to one of its atoms is too low, by up to about half where that atom is much the lighter. The layer is held still too, so the stretch of a heavy atom's bond to one of its light atoms can be several times too low. The layer's copies are spectators, and whatever the equation names is added to them. Every structure has that same count, which stay whole on the slab but are arranged anew, and its energy is taken against the layer alone, as its own search arranged it, which needn't be the lowest way. What is added can squeeze the spectators into the rest of a small cell, which can cost more than on a wide face at this coverage. Only a metal atom that is added, bare or in a complex, may bond to spectators, and not if one of its ligands is their like. Any other bond to one counts as another species, and so as another step. Whether such a layer would form, or last at a process's temperature, isn't tested here. Each reactant and product is at its lowest found, in a cell of its own with the whole layer. But Co(iPr-dad)2* was sought by landing the free molecule, so a lower form may lie behind a barrier. A path may pass through such a form, and the values still count from the given one.", "the_layer_alone_in_rev-vdW-DF2": {"copies_by_their_bonds": {"I to 1 Co and 1 Si": 6}}, "search": "The learned potential PET-MAD began 32 scans, tried tops in 128 further arrangements of the spectators, and refined the lowest. DFT tried 1 of its lowest paths, and a lower one may exist. Moves between sites, of the spectators too, are taken to be faster than the step.", "known_errors": ["Against 15 barriers of small molecules on Ru, Rh, Ir and NiAl, derived from measurements (three are those of functionals that match molecular beams, one of them RPBE), the mean absolute error was 0.41 eV (46% of the mean size) in rev-vdW-DF2, 0.50 (55%) in r²SCAN+rVV10, 0.35 (39%) in optB88-vdW and 0.16 (18%) in RPBE. On average rev-vdW-DF2 put the 7 from the gas 0.56 eV (77%) too low, the 5 splittings on the surface 0.29 eV (31%) too low and the 3 recombinations 0.28 eV (22%) too high. In rev-vdW-DF2, 29 differences between them of over 0.2 eV (0.87 on average) were 58% off, and 86% had the right sign. So rev-vdW-DF2 missed our pass mark (0.2 eV and 25%, with differences under 50% off and 85% right in sign). RPBE met it. Trends between faces are barely tested. No measured case had a halogen, a precursor or a large ligand, or was on Mo or a silicide.", "In all 26 whole reactions that were checked against tabulated enthalpies (of metal halides, carbonyls and RuO₄), all four methods put the way from the gaseous precursor to the film too far uphill, by a mean 1.6 to 1.9 eV a molecule (47% to 57% of the mean size). Their spread doesn't show this error, and how it's shared among the steps is unknown.", "That check is of clean faces. Among spectators only two values were checked, water's binding among O on Ru and CO's barrier to burning among O on Rh (with 0.44 of a layer, against the measured 0.5), and the mean absolute error was 0.18 eV (20% of the mean size) in rev-vdW-DF2, 0.33 (37%) in r²SCAN+rVV10, 0.18 (21%) in optB88-vdW and 0.27 (30%) in RPBE. These are too few for a pass.", "A lower arrangement may exist. A fragment that is no step's reactant has seldom had such a start.", "Of 161 random states and tops on covered faces, a search twice as long from another seed found one lower by over 0.1 eV for 29 (18%), by 1.12 eV at most, and only a higher one for 25. It found one for 1 of the 2 that had none.", "In 14 random cases with no spin in the narrower cells, VASP's r²SCAN+rVV10 gave the saddles' heights over their two ends within 0.008 eV of this program's on average (1.0% of their mean size), and 0.04 eV at worst."], "outcome": "The top is a saddle that was converged on DFT's forces, with a negative curvature along its mode. DFT relaxations from its two sides gave the structures before and after it. Those could stop at 0.05 eV/Å, so either may be a shelf and no true minimum. It's the highest point of a path of several stages, not all of which DFT followed. The reactants are still whole on both sides of this saddle, so it only changes how they're bound. ", "top_above_the_reactants_eV": {"covered": {"rev-vdW-DF2": 1.47, "r²SCAN+rVV10": 1.44, "optB88-vdW": 1.6, "RPBE": 2.21, "range": "0.77 eV, 46% of their mean size (0.16 eV without RPBE)"}, "clean": {"optB88-vdW": -0.3, "RPBE": 0.07}}, "top_above_the_free_molecule_eV": {"covered": {"rev-vdW-DF2": -0.87, "r²SCAN+rVV10": -0.8, "optB88-vdW": -1.09, "RPBE": 2.89, "range": "3.98 eV, 282% of their mean size (0.29 eV without RPBE)", "signs": "differ, but only by RPBE's"}, "clean": {"rev-vdW-DF2": -2.51, "r²SCAN+rVV10": -2.46, "optB88-vdW": -2.59, "RPBE": 0.83}}, "rates": {"about": "By transition-state theory, at kT/h over the highest in free energy of the top and the two sides, with no tunnelling, diffusion or count of equivalent paths. Where two fragments meet, a constant is per site, and is to be multiplied by both coverages. The adsorbate's atoms vibrate harmonically on a rigid slab, with imaginary modes and those under 50 cm⁻¹ raised to that, which understates the entropy of what is loosely bound. They leave out the layer's own vibrations and the entropy of its arrangements. The products apart have no energy here, so no rise to them is counted.", "°C": [200, 300, 400], "forward": {"rev-vdW-DF2_zero_point_change_to_the_top_eV": -0.13, "rev-vdW-DF2_prefactor_over_the_top_at_300_°C_per_s": "2.8e+12", "log10_rate_constant_per_s": {"rev-vdW-DF2": [-1.9, 0.7, 2.5], "r²SCAN+rVV10": [-1.6, 0.9, 2.7], "optB88-vdW": [-3.3, -0.5, 1.5], "RPBE": [-9.8, -5.9, -3.1], "range": [8.2, 6.8, 5.8], "range_without_RPBE": [1.7, 1.4, 1.2]}}, "from_the_gas": {"about": "Of an ideal gas that is trapped at every collision, and then either leaves or takes this step, on 15 sites a nm². It assumes a free way to where the path begins, which may be a ready hole in the layer, so the real chance may be orders of magnitude lower.", "collisions_per_site_and_s_at_10_Pa": [4400.0, 4000.0, 3700.0], "log10_chance_per_collision_if_the_way_in_is_free": {"rev-vdW-DF2": [-0.5, -1.9, -3.0], "r²SCAN+rVV10": [-1.0, -2.5, -3.4], "optB88-vdW": [0.0, -0.3, -1.3], "RPBE": [-40.3, -34.9, -31.1], "range": [40.3, 34.6, 29.8], "range_without_RPBE": [1.0, 2.2, 2.1]}}}, "in_rev-vdW-DF2": {"apart": {"Co(iPr-dad)2*": "no bond to the slab; Co to a spectator's I"}, "along_the_path": {"before": {"eV_against_the_top_on_the_structures_mesh": -0.6, "parting_Co1–C39_Å": 2.02, "bonded": "H to 1 Co; N to 1 Si; N to 1 Co and 1 Si; Co to a spectator's I"}, "top": {"eV_against_the_top_on_the_structures_mesh": 0.0, "parting_Co1–C39_Å": 2.88, "bonded": "H to 1 Co; N to 1 Si; C to 1 Co; N to 1 Co and 1 Si; Co to a spectator's I"}, "after": {"eV_against_the_top_on_the_structures_mesh": -0.34, "parting_Co1–C39_Å": 4.12, "bonded": "H to 1 Co; N to 1 Si; C to 1 Co (×2); N to 1 Co and 1 Si; Co to a spectator's I"}}, "at_the_top": {"bonds_to_the_slab_Å": {"H36–Co(s)": [1.78], "N38–Si(s)": [1.84], "C41–Co(s)": [2.2], "N43–Si(s)": [1.87], "N43–Co(s)": [2.02]}, "own_bonds_Å": {"C2–C6": 1.53, "C6–C8": 1.53, "Co1–N12": 1.85, "C6–N12": 1.49, "N12–C13": 1.33, "C13–C15": 1.41, "Co1–N17": 1.88, "C15–N17": 1.32, "N17–C18": 1.48, "C18–C20": 1.53, "C18–C24": 1.53, "C28–C32": 1.52, "C32–C34": 1.52, "C34–H36": 1.15, "C32–N38": 1.48, "N38–C39": 1.38, "C39–C41": 1.42, "C41–N43": 1.41, "N43–C44": 1.49, "C44–C46": 1.52, "C44–C50": 1.52}, "bader_charge_e": -0.76, "bader_charges_e": {"Co1": 0.68, "C2": 0.02, "C6": 0.31, "C8": 0.02, "N12": -1.02, "C13": 0.49, "C15": 0.51, "N17": -1.06, "C18": 0.33, "C20": 0.03, "C24": 0.02, "C28": 0.01, "C32": 0.33, "C34": -0.03, "N38": -1.35, "C39": 0.33, "C41": 0.22, "N43": -1.33, "C44": 0.31, "C46": 0.02, "C50": 0.01}, "work_function_eV": {"the_layer_alone": 5.19, "with_it": 3.76}, "wavenumbers_cm-1": "55i 37 44 47 60 86 89 93 106 108 111 131 136 152 155 159 162 172 174 191 203 212 221 229 229 235 245 251 264 277 282 306 331 341 353 379 395 407 414 427 442 443 447 461 501 509 513 548 557 582 586 620 636 685 690 755 819 824 832 838 855 856 895 908 909 909 918 927 928 928 931 943 1003 1019 1049 1063 1085 1087 1100 1103 1107 1120 1134 1136 1149 1151 1153 1155 1219 1225 1246 1260 1264 1277 1284 1293 1298 1303 1307 1327 1331 1345 1347 1353 1355 1364 1367 1376 1391 1392 1401 1418 1420 1424 1426 1427 1428 1432 1435 1437 1446 1447 1453 1454 1474 1504 1511 2452 2665 2878 2897 2910 2937 2939 2941 2945 2948 2953 2953 2959 2977 2981 2989 3001 3006 3011 3013 3018 3019 3022 3024 3026 3027 3030 3033 3034 3065 3091 3120", "to_the_nearest_spectators_Å": ["Co1–I(l) 2.58", "H30–I(l) 2.94", "H45–I(l) 2.97"], "structure_Å": "Co1 0.00 0.00 4.19; C2 3.82 -1.14 5.76; H3 4.52 -1.92 5.43; H4 3.80 -1.17 6.86; H5 4.21 -0.17 5.43; C6 2.46 -1.44 5.14; H7 2.61 -1.58 4.06; C8 1.86 -2.73 5.71; H9 1.74 -2.64 6.80; H10 2.53 -3.58 5.49; H11 0.88 -2.95 5.27; N12 1.46 -0.35 5.28; C13 1.57 0.45 6.33; H14 2.38 0.36 7.05; C15 0.56 1.43 6.42; H16 0.50 2.17 7.22; N17 -0.32 1.37 5.44; C18 -1.43 2.34 5.42; H19 -1.81 2.33 4.38; C20 -2.55 1.89 6.36; H21 -2.87 0.86 6.15; H22 -3.42 2.56 6.26; H23 -2.20 1.94 7.41; C24 -0.98 3.77 5.72; H25 -1.80 4.47 5.49; H26 -0.72 3.91 6.78; H27 -0.11 4.05 5.11; C28 2.35 3.95 3.23; H29 2.74 4.47 2.34; H30 1.57 4.58 3.68; H31 3.18 3.85 3.95; C32 1.82 2.57 2.86; H33 1.36 2.09 3.75; C34 2.97 1.67 2.42; H35 2.63 0.68 2.08; H36 3.64 2.22 1.67; H37 3.69 1.50 3.23; N38 0.73 2.66 1.86; C39 -0.24 1.67 1.86; H40 0.09 0.63 2.00; C41 -1.64 1.90 1.75; H42 -2.07 2.81 2.19; N43 -2.50 0.81 1.47; C44 -3.46 0.35 2.52; H45 -4.14 -0.36 2.00; C46 -4.31 1.45 3.13; H47 -4.91 1.03 3.94; H48 -5.00 1.87 2.39; H49 -3.71 2.28 3.53; C50 -2.69 -0.46 3.56; H51 -1.87 0.17 4.01; H52 -3.34 -0.74 4.40; H53 -2.28 -1.38 3.12; Co(s) 3.31 1.98 -0.06; Si(s) 1.17 3.12 0.13; Co(s) -2.91 2.10 -0.03; Si(s) -1.96 -0.19 -0.01; I(l) 0.39 -1.90 2.50; I(l) -0.78 5.71 2.31; I(l) -7.00 -1.05 2.36"}}, "notes": ["Co(iPr-dad)2* is bound differently on the clean face (H to 1 Co; N to 1 Si; C to 1 Co), so the two faces' values are of unlike states.", "Where a top lies below the reactants or the products, the barrier is only the rise to the higher of those.", "In RPBE the reactant lies above the free molecule at this structure, so barriers and rates from that state mean little there."], "doubts": ["The barrier to getting through the layer from the gas has no estimate here, and may be what limits this step.", "Some of these results are doubtful; see the notes after them."], "notes_on_the_results": {"doubts": ["Co(iPr-dad)2* has a moment, but r²SCAN+rVV10 would make the whole slab a magnet. So that method ran without spin, and its energy includes rev-vdW-DF2's change with spin, of -0.00 eV.", "Co(iPr-dad)2* on the clean face has a moment, but r²SCAN+rVV10 would make the whole slab a magnet. So that method ran without spin, and its energy includes rev-vdW-DF2's change with spin, of -0.00 eV.", "The clean face's top has a moment, but r²SCAN+rVV10 would make the whole slab a magnet. So that method ran without spin, and its energy includes rev-vdW-DF2's change with spin, of -0.00 eV."]}, "run_times": ["a search for a fragment's layers with the learned potential PET-MAD (144 atoms): 2,284 s on 16 vCPUs (AMD EPYC).", "anneals by molecular dynamics, and relaxations with a learned potential, and not DFT (134 atoms): 41 s on one shared H100.", "relaxations with a learned potential, and not DFT (134 atoms): 2 s on one shared H100.", "rev-vdW-DF2 relaxation of a slab in our DFT code, 5 runs (134 atoms): 81 to 194 s each on 16 vCPUs (AMD EPYC, Intel Xeon).", "rev-vdW-DF2 single point on a slab in our DFT code, with a search for lower electronic states, 4 runs (134 to 187 atoms): 81 to 4,290 s each on 16 vCPUs (Intel Xeon).", "a search for a fragment's poses with the learned potential PET-MAD (181 atoms): 3,180 s on 16 vCPUs (Intel Xeon).", "a search for a step's saddles with the learned potential PET-MAD, 2 runs (181 to 187 atoms): 4,737 to 6,853 s each on 16 vCPUs (AMD EPYC, Intel Xeon).", "a search for a fragment's poses among spectators with the learned potential PET-MAD (187 atoms): 895 s on 16 vCPUs (AMD EPYC).", "rev-vdW-DF2 search for a saddle and its ends in our DFT code, with the learned potential PET-MAD choosing the steps (187 atoms): 17,554 s on 16 vCPUs (Intel Xeon).", "r²SCAN+rVV10 single point on a slab in our DFT code, with a search for lower electronic states, 2 runs (134 to 187 atoms): 562 to 586 s each on 16 vCPUs (Intel Xeon).", "optB88-vdW single point on a slab in our DFT code, with a search for lower electronic states, 2 runs (134 to 187 atoms): 84 to 136 s each on 16 vCPUs (Intel Xeon).", "RPBE single point on a slab in our DFT code, with a search for lower electronic states, 2 runs (134 to 187 atoms): 64 to 107 s each on 16 vCPUs (AMD EPYC, Intel Xeon).", "rev-vdW-DF2 force constants of an adsorbate by finite differences in our DFT code, 9 runs (187 atoms): 1,623 to 8,339 s each on 16 vCPUs (Intel Xeon)."]}